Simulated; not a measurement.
{"formula": "AgGa3As2Se2", "space_group": "P-4m2", "property": "piezoelectric response", "method": {"name": "r²SCAN, from the Berry phases and stresses of strained cells, the Born charges and the vibrations at Γ, at 0 K", "program": "dft", "known_error": "In our tests of r²SCAN on three crystals like wurtzite, d₃₃ was 2 to 20% from the measured one, and a soft crystal's coefficients, or those whose electrons' and atoms' parts largely cancel, can be much further off."}, "notes": ["The coefficients are the independent ones of one domain, in Voigt's notation, with x along a and y in the plane of a and b. e is for a held strain, and d for a free crystal.", "The remaining notes are on the crystal's structure and ground state.", "r²SCAN puts Cu's and Ag's filled d levels too high, so such a compound's gap is typically 0.6 to 1.1 eV too narrow, and can close."], "caution": "Some of these results are doubtful; see the notes after them.", "values": {"largest_longitudinal_e_C_per_m2": 0.0, "largest_longitudinal_d_pC_per_N": 0.1, "largest_shear_d_pC_per_N": 0.8, "size_of_hydrostatic_d_pC_per_N": 0.0, "largest_longitudinal_g_mV_m_per_N": 0.6, "largest_thickness_coupling_k2_percent": 0.0, "largest_shear_thickness_coupling_k2_percent": 0.0, "largest_clamped_film_e31f_C_per_m2": 0.03, "largest_harvesting_figure_GPa": 0.0, "e_C_per_m2": {"e15": 0.02, "e31": -0.03}, "d_pC_per_N": null, "elastic_constants_GPa": {"C11": 116, "C12": 25.7, "C13": 49.3, "C33": 96.2, "C44": 29.5, "C66": 20.0}}, "structure": {"cell": {"a": 3.992, "c": 11.979}, "sites": [["Ag", "1a", 0, 0, 0], ["Ga", "1d", 0, 0, 0.5], ["Ga", "2f", 0.5, 0.5, 0.2637], ["As", "2g", 0, 0.5, 0.3815], ["Se", "2g", 0, 0.5, 0.855]], "relaxed_in": "r²SCAN", "starting_structure": "a calculated one, made by putting other elements into a structure from the Materials Project or the Crystallography Open Database and relaxing it with the learned potential PET-OMat"}, "ground_state": {"method": "r²SCAN", "program": "dft", "energy_above_hull_meV_per_atom": 16, "magnetic_order": "none"}, "notes_on_the_results": {"notes": ["Strain coefficients, for a free crystal, as calculated but too unsure to count: d₁₅ = 0.6 and d₃₁ = −0.4 pC/N.", "The longitudinal e is largest in size along (x, y, z) = (0.82, 0.00, 0.58), at 0.00 C/m². Of that, −0.87 comes from the electrons with the atoms held, and +0.87 from the atoms' shifts.", "A plate's most nearly longitudinal thickness vibration has a coupling k² of under 0.1%, however the plate is cut. A shear thickness vibration's k² is under 0.1% in any cut.", "In a film that its substrate holds in the plane, the transverse coefficient e₃₁,f, which is the charge on its faces for a stretch in the plane, is up to 0.03 C/m² in size, with the film's normal along c. The harvesting figure e₃₁,f²/ε is under 0.1 GPa.", "The strain coefficients d are too unsure to count one by one, since together they would change by more than a quarter with C₁₁, C₂₂, … C₆₆ each 1 GPa stiffer and the vibrations stiffer by their likely error. Most of that change comes from the vibrations, the lowest of which is at 33 cm⁻¹. The largest longitudinal d is less sensitive, and is 0.1 pC/N in size, with the field along (x, y, z) = (0.82, 0.00, 0.58). A plate's largest voltage coefficient g is less sensitive, and is 0.6 mV m/N in size, with the field along (x, y, z) = (0.80, 0.00, 0.60). The largest shear coefficient is less sensitive, and is 0.8 pC/N in size, with the field along c. The crystal isn't polar, so an equal pressure on all sides gives no polarisation.", "No total e here reaches 0.1 C/m², and two programs' values can differ by 0.02 C/m², so e and the figures that follow from it are rough."]}, "run_times": {"this_property": ["r²SCAN DFPT Γ-point phonons, permittivity and Born charges with their ground state (8 atoms, 196 k-points, further k-points of its own for the field's response): 1.8 min on 16 vCPUs (AMD EPYC).", "r²SCAN single point with Berry-phase polarisation, 3 runs (8 atoms, 576 k-points): 75 s to 1.8 min each on 4 vCPUs (AMD EPYC), summing to 4.6 min.", "r²SCAN single point with Berry-phase polarisation, 2 runs (8 atoms, 576 k-points): 52 to 56 s each on 16 vCPUs (AMD EPYC).", "Together these used 76 vCPU-minutes."]}}